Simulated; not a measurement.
{"formula": "Tl3Sm3NpS8", "space_group": "R-3m", "property": "relaxed structure and formation energy", "method": {"name": "r²SCAN+rVV10", "program": "our DFT code", "known_error": "On compounds of Pa to Cm in our tests, with or without rVV10, it missed over 50 measured formation enthalpies by 0.07 to 0.08 eV per atom and 147 volumes by 2.2% on average."}, "notes": ["A learned potential took the relaxation's first steps, and DFT finished it. No distortion of lower symmetry was looked for, except any that an order of spins or orbitals brings, so the crystal may be unstable against one.", "The values with spin–orbit coupling rest on a further run, with no atom moved and the spins started along c. All the others leave it out. With Pa to Cm we haven't tested the coupling's effect on the formation energy against measurement, and it can differ much between functionals and between programs.", "The hull is built from a list of measured and predicted phases of these elements, in the same method. Most of those were relaxed by a learned potential and then loosely by DFT, which in a few left the potential's cell as it was.", "A label such as S1 counts that element's sites, in the structure's order.", "Our list of phases has no other structure of this formula, so none was compared.", "Sm is calculated as trivalent, with its 4f electrons held in the core, so their moment and levels are left out. Its PAW file is pslibrary's, regenerated with an added f projector that was set by agreement with VASP.", "Holding 4f in the core leaves false steps in formation energy from one lanthanide to the next. The energy above the hull mostly cancels these steps. A frozen 4f shell overstates the lanthanides' contraction. In our r²SCAN tests against measured cells, insulators' volumes were typically 2% too large with Pr or Nd and 1 to 2% too small with Dy to Tm, against 0.5% too large with Y, La or Lu. Sm's empty 4f level may really lie below the conduction band, and narrow the gap.", "A partly filled 5f shell has several states in r²SCAN, and a calculation can end in one that is up to 0.1 eV per atom above the lowest, with another gap and another ranking of the magnetic orders.", "The moments on neptunium are the spins alone, without the orbital moment, which opposes the spin and is usually as large or larger. The real moments on neptunium, and their order, may be quite different, or they may vanish.", "Neptunium has no stable isotope, so this crystal is radioactive.", "In our tests on compounds of Th, Pa and U, spin–orbit coupling's change in the formation energy was up to 0.08 eV per atom more positive in VASP than in our DFT code.", "Its values with spin–orbit coupling are our DFT code's without it, plus the changes that VASP finds in r²SCAN, since our DFT code can't add it with our PAW files that hold 4f electrons in the core.", "r²SCAN+rVV10 can choose the wrong magnetic order, or give one to a crystal that really has none."], "caution": "Some of these results are doubtful; see the notes after them.", "values": {"formation_energy_eV_per_atom": -1.716, "energy_above_hull_meV_per_atom": 31, "band_gap_eV": 1.06, "gap_is_direct": false, "least_direct_gap_eV": 1.18, "density_g_per_cm3": 6.07, "volume_Å3_per_atom": 28.41, "magnetic_order_without_4f_moments": "antiferromagnetic", "kind_of_order_is_decided_in_this_method": false, "net_moment_without_4f_moments_μB_per_formula_unit": 0.0, "formation_energy_with_spin_orbit_eV_per_atom": -1.686, "band_gap_with_spin_orbit_eV": 1.04, "dimensions_of_bonding": 3, "is_polar": false, "nearest_neighbours_Å": {"Np–S": 2.71, "Sm–S": 2.79, "Tl–S": 3.22}, "neighbours": {"Tl": "6 S at 3.22 Å [TlS₆ octahedron, angles 75 to 105°]", "Sm": "6 S (2 at 2.79 and 4 at 2.81 Å) [SmS₆ octahedron, angles 83 to 97°]", "Np": "6 S at 2.71 Å [NpS₆ octahedron, angles 87 to 93°]", "S1": "3 Sm at 2.79 Å and 3 Tl at 3.22 Å", "S2": "1 Np at 2.71 Å, 2 Sm at 2.81 Å and 2 Tl at 3.22 Å"}, "lowest_mixture_of_other_formulas": [{"formula": "TlSmS2", "space_group": "R-3m", "share_of_atoms": 0.444, "formation_energy_eV_per_atom": -1.707, "structure_is_from": "the Materials Project"}, {"formula": "Sm2NpS5", "space_group": "Pnma", "share_of_atoms": 0.356, "formation_energy_eV_per_atom": -2.241, "structure_is_by_analogy": true}, {"formula": "Tl4NpS4", "space_group": "C2/m", "share_of_atoms": 0.2, "formation_energy_eV_per_atom": -0.96, "structure_is_from": "Alexandria"}], "energy_above_that_mixture_meV_per_atom": 31}, "structure": {"cell": {"a": 8.125, "c": 22.36}, "sites": [["Tl", "9d", 0.5, 0, 0.5], ["Sm", "9e", 0.5, 0, 0], ["Np", "3a", 0, 0, 0], ["S", "6c", 0, 0, 0.2655], ["S", "18h", 0.1612, 0.8388, 0.0662]], "relaxed_in": "r²SCAN+rVV10", "before_relaxation": {"source": "a calculated one from the Alexandria database", "space_group": "R-3m", "cell": {"a": 8.193, "c": 22.662}, "sites": [["Tl", "9d", 0.5, 0, 0.5], ["Sm", "9e", 0.5, 0, 0], ["Np", "3a", 0, 0, 0], ["S", "6c", 0, 0, 0.2662], ["S", "18h", 0.1605, 0.8395, 0.0649]]}}, "notes_on_the_results": {"notes": ["Through its 6 S, Tl shares edges with 4 Tl, 4 Sm and 2 Np, and corners with 6 Sm. Through its 6 S, Sm shares edges with 4 Tl, 4 Sm and 2 Np, and corners with 6 Tl. Through its 6 S, Np shares edges with 6 Tl and 6 Sm.", "The formation energy is relative to hcp Tl, rhombohedral Sm, α-Np and orthorhombic S₈.", "The magnetic order is undecided, since the states that were compared may fill their orbitals differently.", "Its gap is called direct or indirect in the zone of the magnetic cell, which is twice as large as the crystal's primitive cell and folds its bands. r²SCAN puts the filled 5f levels of neptunium too high and the empty ones too low, so the real gap may be much wider than r²SCAN's.", "In VASP's r²SCAN, the gap with spin–orbit coupling is 0.97 eV, against 0.99 eV without it."]}, "run_times": {"relaxation_and_ground_state": ["The learned potential PET-OMat, first guess at the structure, which DFT may not use (15 atoms): 10 s on 4 vCPUs (AMD EPYC).", "Our DFT code, r²SCAN+rVV10 single point, 3 runs (15 atoms): from 12 s (108 k-points, light settings) to 34 s (25 k-points, spin-polarised) on 4 vCPUs (AMD EPYC), summing to 67 s.", "Our DFT code, r²SCAN+rVV10 single point, 10 runs (spin-polarised): from 13 s (15 atoms, 98 k-points, light settings) to 2.5 min (15 atoms, 100 k-points) on 16 vCPUs, summing to 7.9 min.", "Our DFT code, r²SCAN+rVV10 relaxation, 5 runs (spin-polarised): from 38 s (15 atoms, 6×6×6 k-mesh, 2 steps) to 3.0 min (15 atoms, 24 k-points, 7 steps) on 16 vCPUs, summing to 9.5 min.", "Our DFT code, r²SCAN+rVV10 single point with band energies, 2 runs (30 atoms, 60 k-points, spin-polarised): 4.5 min (bands at 35 k-points) and 4.6 min (bands at 81 k-points) on 16 vCPUs."]}}